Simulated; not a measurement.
{"reaction": "NbOCl3 → NbOCl2 + Cl", "what": "Loss of Cl from trichlorooxoniobium as a radical, in the gas", "about": "Each species is calculated as one uncharged molecule in vacuum, in its lowest form found, whatever its form in a real solid, liquid or vapour. Molecules are chosen to fill series, and some have never been made.", "series": ["Loss of Cl from MOCl3 as a radical, in the gas", "Loss of X from Nb(O)X3 as a radical, in the gas"], "method": {"program": "The DFT code, in Gaussian basis sets, with all electrons and scalar relativity (X2C).", "structures": "Shapes, conformers and spins were searched with the learned potential OrbMol-v2. The lowest few of each spin were then relaxed in PBE0-D3(BJ), which also gave the harmonic vibrations. That used x2c-TZVPPall on C and H, and the energies' basis on other atoms.", "energies": "Single points on those structures, each with a search for lower electronic states, in x2c-TZVPPall (quadruple zeta from K on) with added diffuse functions, and with no counterpoise correction. Open shells are unrestricted, and so is a singlet where that lowers it. Each species has the spin that is lowest in ωB97M-V, which is the main method. ωB97M(2) is a double hybrid. Its second-order term can fail badly for a partly filled d shell, above all in the first row.", "CCSD(T)": "On restricted Hartree–Fock orbitals, in x2c-TZVPPall, plus MP2's change on going to x2c-QZVPPall with added diffuse functions. Hf to Hg instead have cc-pwCVTZ-PP and cc-pwCVQZ-PP, with core potentials. The valence is correlated, with any shells just under it, and the rest is frozen. It isn't extrapolated to a complete basis.", "thermal_terms": "An ideal gas at 1 bar, of rigid rotors with PBE0-D3(BJ)'s unscaled harmonic vibrations. The entropy of modes under about 100 cm⁻¹ is damped by Grimme's formula. Only one conformer counts, so entropies and free energies of floppy molecules are rough. All the methods share these terms, and the spin–orbit shift.", "charges_and_bond_orders": "Intrinsic charges and spin populations come from the DFT code's own form of intrinsic atomic orbitals, and bond orders are Wiberg–Mayer indices in similar orbitals.", "spin_orbit_coupling": "Its shift is that of self-consistent two-component PBE0, in a triple-zeta basis with spin–orbit core potentials on heavy atoms. A light degenerate radical has its first-order lowering instead, and a free F, Cl or Br atom has its hydride's shift plus that lowering (an atom's from the DFT code's built-in PBE atom)."}, "check_against_measurements": "This reaction counts as unchecked, as the check had too few cases like it. On 30 measured transition metals' bond enthalpies (nearly all to F, Cl or methyl, and none of them to Zr or Hf), ωB97M-V is off by a mean of 18 kJ/mol (4.8%), and passes the marks that were set beforehand.", "check_of_the_search": "Of 139 random reactions that were searched again, with 2.5 times the effort and other random starts, 0 of 263 species and 2 of 32 saddles came out over 4 kJ/mol lower. The largest fall in a barrier was 41 kJ/mol (13%). The reaction enthalpies moved by a mean of 0.1 kJ/mol (0.04%). That leaves out 1 whose repeat hadn't ended.", "products_less_reactants": {"enthalpy_at_298_K_kJ_per_mol": {"ωB97M-V": 429.8, "PBE0-D3(BJ)": 436.4, "r²SCAN-D4": 450.0, "ωB97M(2)": 435.3, "CCSD(T)": 428.3}, "agreement": "The 5 values agree on its sign. They span 22 kJ/mol, or 5% of ωB97M-V's.", "its_parts_kJ_per_mol": {"ωB97M-V electronic energy": 436.3, "spin–orbit shift": -3.9, "PBE0-D3(BJ) zero-point energy": -5.7, "heating to 298 K": 3.1}, "PBE0-D3(BJ)_entropy_at_298_K_J_per_mol_K": 153, "ωB97M-V_Gibbs_energy_at_1_bar_kJ_per_mol": {"298 K": 384, "500 K": 353, "700 K": 323}, "D3(BJ)_dispersion's_part_of_PBE0's_value_kJ_per_mol": 7.6}, "the_broken_bond_in_PBE0-D3(BJ)": {"ligand": "Cl", "distances_Å": {"Nb–Cl": 2.276}, "bond_order": 0.97, "relaxed_force_constant_N_per_m": 268, "ligand's_intrinsic_charge_e": -0.32, "ligand's_Bader_charge_e": -0.54, "electronic_energy_to_part_the_unrelaxed_fragments_kJ_per_mol": 458, "their_relaxation_afterwards_kJ_per_mol": {"the rest": -16, "the ligand": 0}}, "ceilings_on_the_rate": {"method": "A rough ceiling, as no path was searched: the equilibrium constant, times the rate at which the two products would rejoin if every collision of hard spheres 5 Å across did so, and at most kT/h. A barrier to rejoining, a change of spin or the need to line up makes the real rate lower, perhaps by powers of ten. It's the forward rate alone, in the high-pressure limit, so a small molecule at a reactor's pressure can be far slower, and a surface far faster. The rates aren't checked against measurements, and an error of 10 kJ/mol changes one 8-fold at 300 °C. The methods share their entropies, whose error can be tenfold too, and isn't in the spread.", "200 °C": {"log10_of_the_rate_per_s": {"ωB97M-V": -29.6, "PBE0-D3(BJ)": -30.4, "r²SCAN-D4": -31.9, "ωB97M(2)": -30.2, "CCSD(T)": -29.5}, "spread_across_methods_in_powers_of_ten": 2.4, "in_ωB97M-V": {"set_by": "the products' parting", "ΔH_kJ_per_mol": 430, "log10_of_the_prefactor_of_exp(−ΔH/RT)_per_s": 17.8}}, "300 °C": {"log10_of_the_rate_per_s": {"ωB97M-V": -21.4, "PBE0-D3(BJ)": -22.0, "r²SCAN-D4": -23.2, "ωB97M(2)": -21.9, "CCSD(T)": -21.3}, "spread_across_methods_in_powers_of_ten": 2.0, "in_ωB97M-V": {"set_by": "the products' parting", "ΔH_kJ_per_mol": 430, "log10_of_the_prefactor_of_exp(−ΔH/RT)_per_s": 17.8}}, "400 °C": {"log10_of_the_rate_per_s": {"ωB97M-V": -15.6, "PBE0-D3(BJ)": -16.1, "r²SCAN-D4": -17.2, "ωB97M(2)": -16.1, "CCSD(T)": -15.5}, "spread_across_methods_in_powers_of_ten": 1.7, "in_ωB97M-V": {"set_by": "the products' parting", "ΔH_kJ_per_mol": 430, "log10_of_the_prefactor_of_exp(−ΔH/RT)_per_s": 17.7}}}, "species": [{"species": "NbOCl3", "name": "trichlorooxoniobium", "formula": "Cl3NbO", "spin": "singlet", "starts_relaxed": {"by the learned potential": 16, "by DFT, until clearly higher": 3}, "in_PBE0-D3(BJ)": {"bonds_to_the_centre": [{"ligand": "O", "count": 1, "distances_Å": {"Nb–O": 1.669}, "bond_order": 2.08, "relaxed_force_constant_N_per_m": 879, "ligand's_intrinsic_charge_e": -0.45}, {"ligand": "Cl", "count": 3, "distances_Å": {"Nb–Cl": 2.275}, "bond_order": 0.97, "relaxed_force_constant_N_per_m": 268, "ligand's_intrinsic_charge_e": -0.32}], "angles_degrees": {"Cl–Nb–Cl": [111], "Cl–Nb–O": [108]}, "centre's_charge_e": {"intrinsic": 1.41, "Bader": 2.45}, "dipole_moment_D": 1.05, "highest_filled_level_eV": -9.84, "orbital_gap_eV": 6.52, "zero_point_energy_kJ_per_mol": 18.8, "entropy_at_298_K_J_per_mol_K": 355, "strongest_harmonic_infrared_bands_[cm⁻¹,km/mol]": [[130, 1], [224, 3], [400, 14], [450, 239], [1055, 163]], "atoms_Å": "Nb 0.000 0.000 0.000; O 1.215 -0.921 -0.678; Cl 0.764 2.136 0.169; Cl -0.470 -0.870 2.050; Cl -1.811 -0.115 -1.374"}}, {"species": "NbOCl2", "name": "dichlorooxoniobium", "formula": "Cl2NbO", "spin": "doublet", "⟨S²⟩_in_ωB97M-V": 0.753, "starts_relaxed": {"by the learned potential": 16, "by DFT, until clearly higher": 5}, "in_PBE0-D3(BJ)": {"bonds_to_the_centre": [{"ligand": "O", "count": 1, "distances_Å": {"Nb–O": 1.673}, "bond_order": 2.11, "relaxed_force_constant_N_per_m": 859, "ligand's_intrinsic_charge_e": -0.48}, {"ligand": "Cl", "count": 2, "distances_Å": {"Nb–Cl": 2.297}, "bond_order": 0.92, "relaxed_force_constant_N_per_m": 245, "ligand's_intrinsic_charge_e": -0.39}], "angles_degrees": {"Cl–Nb–Cl": [129], "Cl–Nb–O": [115]}, "centre's_charge_e": {"intrinsic": 1.26, "Bader": 2.08}, "centre's_intrinsic_spin_population": 1.07, "dipole_moment_D": 1.0, "highest_filled_level_eV": -7.16, "orbital_gap_eV": 3.52, "zero_point_energy_kJ_per_mol": 13.1, "entropy_at_298_K_J_per_mol_K": 343, "strongest_harmonic_infrared_bands_[cm⁻¹,km/mol]": [[101, 2], [378, 21], [452, 134], [1045, 200]], "atoms_Å": "Nb 0.000 0.000 0.000; O 0.389 -1.625 0.065; Cl -2.112 0.477 -0.769; Cl 1.682 1.437 0.616"}}, {"species": "Cl", "name": "chlorine atom", "formula": "Cl", "smiles": "[Cl]", "spin": "doublet", "⟨S²⟩_in_ωB97M-V": 0.752}], "run_times": ["search over shapes, conformers and spins, with the learned potential OrbMol-v2, 2 runs (4 to 5 atoms): 11 s each on 4 vCPUs (Intel Xeon).", "PBE0-D3(BJ) relaxations and vibrations, in the DFT code, 3 runs (1 to 5 atoms): 5 to 378 s each on 4 vCPUs (AMD EPYC, Intel Xeon).", "single points in four functionals, with PBE0's charges and bond orders, in the DFT code, 3 runs (1 to 5 atoms): 7 to 63 s each on 4 vCPUs (AMD EPYC, Intel Xeon).", "PBE0 single points without and with spin–orbit coupling, in the DFT code, 3 runs (2 to 5 atoms): 3 to 23 s each on 4 vCPUs (AMD EPYC).", "CCSD(T) in a triple-zeta basis, and MP2 in a quadruple-zeta one, in the DFT code, 2 runs (4 to 5 atoms): 51 to 73 s each on 8 vCPUs (AMD EPYC).", "CCSD(T) in a triple-zeta basis, and MP2 in a quadruple-zeta one, in the DFT code (1 atoms): 4 s on 4 vCPUs (AMD EPYC).", "PBE0-D3(BJ) single points of the two unrelaxed fragments, in the DFT code (4 atoms): 6 s on 4 vCPUs (AMD EPYC)."]}